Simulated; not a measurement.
{"formula": "TlICl", "space_group": "I4/mmm", "property": "band gap", "method": {"name": "HSE06, without phonons or spin–orbit coupling, but for the values that name the coupling", "program": "dft", "known_error": "In our tests on ten halides of Tl or Pb, HSE06 without spin–orbit coupling missed the measured gap by 0.3 eV on average, either way."}, "notes": ["The change that spin–orbit coupling makes to the gap is from HSE06 made self-consistent with it.", "Coordinates of k are in the reciprocal axes of the conventional cell."], "values": {"band_gap_eV": 2.45, "gap_type": "indirect", "valence_top_at": "zone-boundary point k = (0.5, 0, 0.5)", "conduction_bottom_at": "Γ", "least_direct_gap_eV": 2.59, "least_direct_gap_at": "Γ", "band_gap_with_spin_orbit_eV": 2.22, "gap_type_with_spin_orbit": "indirect, but nearly direct", "least_direct_gap_with_spin_orbit_eV": 2.23}, "structure": {"cell": {"a": 4.382, "c": 22.303}, "sites": [["Tl", "4e", 0, 0, 0.1652], ["I", "4e", 0, 0, 0.4383], ["Cl", "4e", 0, 0, 0.3014]], "relaxed_in": "r²SCAN+rVV10", "starting_structure": "a calculated one, made by putting other elements into a structure from the Materials Project or the Crystallography Open Database and relaxing it with the learned potential PET-OMat"}, "ground_state": {"method": "r²SCAN+rVV10", "program": "dft", "energy_above_hull_meV_per_atom": 14, "band_gap_eV": 1.77, "band_gap_with_spin_orbit_eV": 1.56, "magnetic_order": "none"}, "run_times": {"this_property": ["HSE06 single point with band energies, 2 runs (6 atoms): 8 s (25 k-points, bands at 2 k-points) and 13 s (49 k-points, bands at 4 k-points) on 16 vCPUs (AMD EPYC).", "HSE06+SOC single point with band energies (6 atoms, 25 k-points, bands at 2 k-points): 37 s on 16 vCPUs (AMD EPYC).", "Together these used 15 vCPU-minutes."]}}